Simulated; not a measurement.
{"formula": "Ni2V3W(PO4)6", "space_group": "P1", "property": "magnetic ground state among collinear orders", "method": {"name": "r²SCAN+U (U = 2.4 eV on Ni, 1 eV on V and 3 eV on W)", "program": "dft", "known_error": "On oxides and halides with a U in our tests, it told rightly whether a magnet has a net moment or is an antiferromagnet in 158 of 184, missed measured ordered moments by 0.3 μB on average, and gave an order to 10 of 11 that really have none. Its competing phases and elements may have used any of our builds. Put on one zero, their energies agreed within 0.13 meV per atom in nine of ten, but about one magnetic run in fifty ended in another state."}, "notes": ["The moments are spins alone, and a site's is that within a sphere whose radius is about 0.4 of its atom's shortest bond. That holds only a third to three quarters of a 4d or 5d ion's spin.", "A label such as Ni2 counts that element's sites, in the structure's order.", "The values with spin–orbit coupling rest on a further run, with no atom moved and the spins started along c. All the others leave it out.", "The gap in r²SCAN+U may be too narrow, but a U on Mo or W can also open a gap in a crystal that is really a metal.", "The magnetic orders were compared without spin–orbit coupling, which is strong on W, and can change which is lowest.", "With a U, an order of the d orbitals can distort a crystal far more than it really does."], "caution": "Some of these results are doubtful; see the notes after them.", "values": {"magnetic_order": "ferrimagnetic", "kind_of_order_is_decided_in_this_method": false, "net_moment_μB_per_formula_unit": 1.0, "magnetisation_T": 0.027, "site_moments_μB": {"Ni2": -1.76, "Ni1": 1.77, "V2": -1.5, "V1": 1.52, "V3": 1.5, "W": -0.44}, "with_spin_orbit": {"sizes_of_spin_moments_μB": {"Ni": 1.76, "V": 1.51, "W": 0.43}, "net_spin_moment_μB_per_formula_unit": 1.04}, "without_it_on_the_same_k_points": {"sizes_of_spin_moments_μB": {"Ni": 1.76, "V": 1.51, "W": 0.44}, "net_spin_moment_μB_per_formula_unit": 1.0}, "list_of_orders": [{"order": "the ground state's order (spins opposed in none of the Ni2–V2 pairs at 2.85 Å, none of the Ni1–V3 pairs at 2.87 Å, none of the Ni1–V1 pairs at 2.90 Å and all of the V3–W pairs at 4.43 Å)", "energy_meV_per_magnetic_atom": -3.8}, {"order": "spins opposed in none of the Ni2–V2 pairs at 2.85 Å, all of the Ni1–V3 pairs at 2.87 Å, none of the Ni1–V1 pairs at 2.90 Å and all of the V3–W pairs at 4.43 Å", "energy_meV_per_magnetic_atom": -3.7}, {"order": "spins opposed in none of the Ni2–V2 pairs at 2.85 Å, all of the Ni1–V3 pairs at 2.87 Å, all of the Ni1–V1 pairs at 2.90 Å and all of the V3–W pairs at 4.43 Å", "energy_meV_per_magnetic_atom": -3.6}, {"order": "spins opposed in all of the Ni2–V2 pairs at 2.85 Å, all of the Ni1–V3 pairs at 2.87 Å, none of the Ni1–V1 pairs at 2.90 Å and all of the V3–W pairs at 4.43 Å", "energy_meV_per_magnetic_atom": -3.4}, {"order": "Ni and W opposed to V (spins opposed in all of the Ni2–V2 pairs at 2.85 Å, all of the Ni1–V3 pairs at 2.87 Å, all of the Ni1–V1 pairs at 2.90 Å and all of the V3–W pairs at 4.43 Å)", "energy_meV_per_magnetic_atom": -3.0}, {"order": "Ni and V opposed to W (spins opposed in none of the Ni2–V2 pairs at 2.85 Å, none of the Ni1–V3 pairs at 2.87 Å, none of the Ni1–V1 pairs at 2.90 Å and all of the V3–W pairs at 4.43 Å)", "energy_meV_per_magnetic_atom": -0.7}, {"order": "parallel spins", "energy_meV_per_magnetic_atom": 0}, {"order": "Ni opposed to V and W (spins opposed in all of the Ni2–V2 pairs at 2.85 Å, all of the Ni1–V3 pairs at 2.87 Å, all of the Ni1–V1 pairs at 2.90 Å and none of the V3–W pairs at 4.43 Å)", "energy_meV_per_magnetic_atom": 1.3}]}, "structure": {"cell": {"a": 8.39, "b": 8.449, "c": 8.468, "alpha": 60.9, "beta": 61.32, "gamma": 61.31}, "sites": [["Ni", "1a", 0, 0, 0], ["Ni", "1a", 0.4996, 0.4997, 0.496], ["V", "1a", 0.1444, 0.1406, 0.1404], ["V", "1a", 0.3575, 0.3603, 0.3605], ["V", "1a", 0.8582, 0.8624, 0.8593], ["W", "1a", 0.6446, 0.6441, 0.6432], ["P", "1a", 0.0514, 0.7552, 0.4542], ["P", "1a", 0.2468, 0.5449, 0.9619], ["P", "1a", 0.4538, 0.0492, 0.7524], ["P", "1a", 0.5463, 0.9628, 0.2471], ["P", "1a", 0.7545, 0.4547, 0.0491], ["P", "1a", 0.961, 0.2482, 0.5439], ["O", "1a", 0.0001, 0.8241, 0.6096], ["O", "1a", 0.0567, 0.9101, 0.2564], ["O", "1a", 0.0918, 0.7436, 0.9417], ["O", "1a", 0.111, 0.324, 0.506], ["O", "1a", 0.1888, 0.3869, 0.9909], ["O", "1a", 0.2463, 0.5954, 0.4414], ["O", "1a", 0.257, 0.0546, 0.9059], ["O", "1a", 0.3203, 0.5043, 0.1131], ["O", "1a", 0.3893, 0.9928, 0.1854], ["O", "1a", 0.4111, 0.5658, 0.7594], ["O", "1a", 0.4439, 0.244, 0.5909], ["O", "1a", 0.5008, 0.889, 0.6785], ["O", "1a", 0.5038, 0.1119, 0.3217], ["O", "1a", 0.5641, 0.7585, 0.4119], ["O", "1a", 0.5933, 0.4427, 0.2428], ["O", "1a", 0.6103, 0.0009, 0.8232], ["O", "1a", 0.6794, 0.5001, 0.8889], ["O", "1a", 0.7457, 0.9419, 0.094], ["O", "1a", 0.757, 0.4121, 0.5655], ["O", "1a", 0.8228, 0.6125, 0.9992], ["O", "1a", 0.8899, 0.6803, 0.4984], ["O", "1a", 0.9097, 0.2583, 0.0548], ["O", "1a", 0.9416, 0.0928, 0.7435], ["O", "1a", 0.992, 0.1922, 0.3863]], "relaxed_in": "r²SCAN+U (U = 2.4 eV on Ni, 1 eV on V and 3 eV on W)", "starting_structure": "a calculated one from the Materials Project"}, "ground_state": {"method": "r²SCAN+U", "program": "dft", "energy_above_hull_meV_per_atom": 36}, "notes_on_the_results": {"notes": ["By their coarse meshes of k-points, the list's energies can be several meV off.", "The crystal's structure is within 0.1 Å of space group R3.", "The crystal's relaxation began in space group R3 with 36 atoms in the primitive cell, and didn't keep that symmetry.", "The magnetic order is undecided, since the lowest states are too close to rank with confidence. One of them has opposed spins and no net moment, and the values are for another. Spins are parallel out to 2.98 Å, and opposed in all of the V3–W pairs at 4.42 Å and in all of the V1–V2 pairs at 4.46 Å.", "This is the lowest state found from 83 collinear starts. The list's distances and energies, per Ni or V or W atom, are from rougher runs with fewer k-points, on the structure relaxed from parallel spins. With the two compared states relaxed and with the full k-points, this state lies 3.8 meV per Ni or V or W atom below parallel spins. The list leaves out further states, from −3.3 up.", "The electrons with a U may settle in several states, and this is the lowest that a search found in this cell. The orbitals with a U have less symmetry than the starting structure, and the atoms were free to follow. A run that starts from free atoms' orbitals, with high parallel spins, ends instead in a metal. That lies 27 meV per atom above the lowest state that a search of the orbitals finds, with both on a starting guess that a learned potential had relaxed and DFT hadn't.", "The ground state's band edges weren't searched for again with spin–orbit coupling, so its gap with that may be too wide."]}}